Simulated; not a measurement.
{"formula": "La8GeSb3Te4", "space_group": "R-3m", "property": "orbital make-up of the electronic states", "method": {"name": "r²SCAN+rVV10, with Löwdin's projections of the states", "program": "our DFT code", "known_error": "In our tests on 61 crystals, our DFT code and VASP agreed within 0.05 eV on a centre and 1 point on a share nine times in ten, but another choice of orbitals often changes a share by 10 to 60% of itself, and typically moves a centre by 0.1 eV, or by 0.3 for an early metal's d and 0.7 for a metal's p."}, "notes": ["Our DFT code projects the states on free atoms' orbitals, made orthogonal by Löwdin's method, and our own script averages over energy, so counts and shares are approximate.", "A shell's centre is the mean energy of the middle 80% of its filled states, over all its element's atoms, and its marks are the means around their 10% and 90% points. Its count includes its share of the bonds, so a formally empty shell has one too.", "Energies are from the Fermi level, and states are counted down to −12 eV, or −17 for La 5d, Ge 4s, Ge 4p, Sb 5s, Sb 5p, Te 5s and Te 5p. A shell may have gaps between its marks, so its centre is a mean and needn't be a level. Weight in a distant band can pull a mark far out, and the centre too.", "Densities of states are of both spins, and are converged to about 5%, except beside narrow peaks and in dips. Those at the Fermi level are averaged over about 0.1 eV, so beside a steep edge they take in its tail.", "The rest of the states lies in shells that aren't named, such as most elements' outer s, or in no orbital, as between the atoms. Most metals' empty p shells aren't projected on, so their neighbours' counts and shares take in part of that weight.", "The d shell of La is wide enough to take in part of the neighbours' states, so its weight in the filled states and at the Fermi level can be too high.", "The f shell of La is empty in the free atom, so its count is mixed in from other states, and its weight in the filled states and at the Fermi level depends much on the projection.", "These states are calculated without spin–orbit coupling, which would split Sb 5p and Te 5p."], "values": {"filled_shells": {"La 5d": {"electrons_per_atom": 2.0, "centre_eV": null, "lower_mark_eV": null, "upper_mark_eV": -0.6}, "La 4f": {"electrons_per_atom": 0.2, "centre_eV": -2.0, "lower_mark_eV": -4.5, "upper_mark_eV": -0.2}, "Ge 4s": {"electrons_per_atom": 1.4, "centre_eV": -7.72, "lower_mark_eV": -7.8, "upper_mark_eV": -7.4}, "Ge 4p": {"electrons_per_atom": 3.1, "centre_eV": -1.43, "lower_mark_eV": -2.2, "upper_mark_eV": -1.2}, "Sb 5s": {"electrons_per_atom": 1.5, "centre_eV": -9.23, "lower_mark_eV": -9.3, "upper_mark_eV": -9.0}, "Sb 5p": {"electrons_per_atom": 3.7, "centre_eV": -2.36, "lower_mark_eV": -3.3, "upper_mark_eV": -1.9}, "Te 5s": {"electrons_per_atom": 1.6, "centre_eV": -11.96, "lower_mark_eV": -12.1, "upper_mark_eV": -11.7}, "Te 5p": {"electrons_per_atom": 4.4, "centre_eV": -3.71, "lower_mark_eV": -4.4, "upper_mark_eV": -2.6}}, "states_at_the_fermi_level_per_eV_per_atom": 0.42, "mean_states_per_eV_per_atom_in_ranges_from_the_fermi_level": {"−1.5 to 0 eV": 0.31, "−0.3 to 0 eV": 0.33, "0 to 0.3 eV": 0.44, "0 to 1.5 eV": 1.12}, "shares_at_the_fermi_level_percent": {"La 5d": 74, "La 4f": 12, "Te 5p": 4, "Sb 5p": 4, "Ge 4p": 2, "the rest": 4}, "states_at_the_fermi_level_per_eV_per_atom_of_its_element": {"La 5d": 0.62, "La 4f": 0.097, "Ge 4s": 0.001, "Ge 4p": 0.11, "Sb 5s": 0.002, "Sb 5p": 0.082, "Te 5s": 0.003, "Te 5p": 0.066}}, "structure": {"cell": {"a": 9.145, "c": 22.468}, "sites": [["La", "6c", 0, 0, 0.2528], ["La", "18h", 0.1613, 0.8387, 0.0782], ["Ge", "3a", 0, 0, 0], ["Sb", "9e", 0.5, 0, 0], ["Te", "3b", 0, 0, 0.5], ["Te", "9d", 0.5, 0, 0.5]], "relaxed_in": "r²SCAN+rVV10", "starting_structure": "a calculated one from the Alexandria database"}, "ground_state": {"method": "r²SCAN+rVV10", "program": "our DFT code", "energy_above_hull_meV_per_atom": 5, "magnetic_order": "none"}, "notes_on_the_results": {"notes": ["Part of La 5d lies far down, among the s bands, which pull its lower mark down to −7.6 eV, and can pull its centre too, which comes out at −2.75 eV, so neither is given as a value.", "Within 1.5 eV of the Fermi level the density of states, per eV and atom and averaged over about 0.1 eV, is highest (5.79) at the upper end of that range. Within 1.5 eV of the Fermi level it is lowest (0.041) at −0.95 eV."]}, "run_times": {"this_property": ["Our DFT code, r²SCAN+rVV10 single point with density of states (16 atoms, 5×5×5 k-mesh, 9×9×9 k-mesh for the density of states): 61 s on 16 vCPUs (AMD EPYC)."]}}